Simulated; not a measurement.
{"material": "Hf0.5Zr0.5O2 with La on 6.25% of the cation sites and Ta on 6.25% of the cation sites, as a (001) film at 0% biaxial strain", "series": ["Hf0.5Zr0.5O2 with 2 X on cation sites and 2 Ta on cation sites, in a cell of 32 formula units, as a (001) film at 0% strain: the element X changes", "Fluorite oxides with 2 La on cation sites and 2 Ta on cation sites, in a cell of 32 formula units, as a (001) film at 0% strain: the host changes", "Hf0.5Zr0.5O2 with 2 La on cation sites and 2 Ta on cation sites, in a cell of 32 formula units, as a (001) film: the strain changes"], "method": "Plane-wave PAW DFT in our DFT code, with static nuclei, in a neutral periodic cell of 32 formula units, Hf14Zr14La2Ta2O64. Structures were searched with the learned potential PET-MAD, which also proposed the steps, and relaxed on r²SCAN+rVV10's forces at the k-point (¼, ¼, ¼). Values in r²SCAN, PBEsol and LDA are each relaxed again in that functional, on its own lattice, and HSE06's are single points on the r²SCAN+rVV10 structures. Energies, gaps and charges are taken on four k-points that include Γ, after a search for lower electronic states, which also tries spin in the main method, and in the others if the gap is narrow. A gap is between the last filled and the first empty level there, a defect's included. The smooth cutoff is centred at 570 eV, or 510 eV in HSE06. The film is a bulk cell with no surfaces, whose plane is held at this strain from the same composition's stress-free polar phase (positive is tensile). It can stretch and shear out of that plane. The polar phase's long axis is a, its polar and spacer layers alternate along b, and its polar axis is c. Space groups are those of the pure oxides. Each phase was tested for a plateau by relaxing its atoms further, towards 0.001 eV/Å, and then its cell if they moved, and any fall of over 0.5 meV per formula unit was kept. The cations are in one fixed quasi-random arrangement. Coordinations are Hoppe's effective ones, with their weighted bond lengths. The search for the tetragonal phase leans against forms in which Hf and Zr lose their eighth bond, and of two searches for a sevenfold phase, one that keeps it whole is preferred to one that half collapses. Each rival phase is clamped to the same plane, in the lowest of the orientations that fit it best. The polar phase has the film's named orientation, and is listed again in its own lowest one, which is the fair match for its rivals. Lattices are in the first one's axes. The orientations that are tried follow the pure phase's shape and symmetry, so with dopants or vacancies an untried one can lie lower. The other methods keep the main one's orientations, which needn't be their lowest, as the functionals differ in how far they favour a denser one. A phase that wasn't found may last in an orientation that fits less well. Two cells' levels are lined up by the mean electrostatic potential at their O atoms. There is no vibrational, surface or interface energy.", "known_errors": ["The checks against measurements give mean differences, for r²SCAN+rVV10 unless another method is named. Our marks were set beforehand. A value's is in brackets, and changes between compositions or stresses have to be within 50% of their size, with 80% going the right way.", "The polar phase's lattice constants, against measured ones of HfO2 with Ce, Y or Zr and of ZrO2: 0.6% off on 16 values (mark 1%). This met our marks.", "The HSE06 gap, against a film of Hf0.5Zr0.5O2: 6% too high on 1 value (mark 10%). This met our marks.", "The tetragonal phase's energy over the monoclinic's at 0 K, against the heats of that change in hot HfO2 and ZrO2: 28% too high on 2 values (mark 30%); the change is 98% off. This missed our marks.", "Whether the dopants with which one lab found a high remanent polarisation (Y, La, Sr, Ba, Nd, Sm and Er) favour polar over monoclinic HfO2, at 6.25%, more than those with a low one (Al, Ga, In, Mg, Co and Ni): 42 of 42 pairs go the right way. This met our marks. The order within either group wasn't tested.", "Which way HfO2's phases move with more Y, Sr, Ba, Mg or Ce, against experiment: 5 of 6 go the right way. This met our marks. The wrong one is Mg's.", "Other dopants weren't checked, nor the effects of vacancies or strain.", "VASP's r²SCAN+rVV10 differs by 6% on 23 energies (of 36 meV per formula unit on average).", "In undoped crystals, on 33 energies (of 47 meV per formula unit on average), the differences from the RPA are 6% for r²SCAN+rVV10, 33% for r²SCAN, 13% for PBEsol, 35% for LDA and 50% for HSE06.", "A doped cell's stress-free phases are searched twice, the second time harder. So a lower form may remain.", "Another quasi-random arrangement of the dopants changed 84 energies between phases by 24% on average, and 28 meV per formula unit at most."], "doubts": ["Some of these results are doubtful; see the notes after them."], "energy_over_the_polar_phase_meV_per_formula_unit": {"monoclinic (P2₁/c)": {"r²SCAN+rVV10": -15.1, "r²SCAN": -28.6, "PBEsol": -31.4, "LDA": -19.3, "HSE06": -36.5, "methods_agree_on_the_sign": "yes"}, "antipolar orthorhombic (Pbca)": {"r²SCAN+rVV10": -14.8, "r²SCAN": -9.7, "PBEsol": -11.7, "LDA": -14.4, "HSE06": -7.0, "methods_agree_on_the_sign": "yes"}, "tetragonal (P4₂/nmc)": {"r²SCAN+rVV10": 29.4, "PBEsol": 28.7, "LDA": 25.1, "HSE06": 26.7, "methods_agree_on_the_sign": "yes among these, but there is no value in r²SCAN"}, "best-oriented polar": {"r²SCAN+rVV10": 0.0, "r²SCAN": 0.0, "PBEsol": 0.0, "LDA": 0.0, "HSE06": 0.0, "methods_agree_on_the_sign": "too close to tell"}}, "lowest_of_these": {"r²SCAN+rVV10": "monoclinic or antipolar (within 2 meV)", "r²SCAN": "monoclinic", "PBEsol": "monoclinic", "LDA": "monoclinic", "HSE06": "monoclinic"}, "changes": {"from": "Hf0.5Zr0.5O2 with La on 6.25% of the cation sites and Ta on 6.25% of the cation sites, stress-free", "the monoclinic (P2₁/c) phase's energy over that of the polar phase in the film's named orientation, in meV per formula unit": {"r²SCAN+rVV10": 4.7, "r²SCAN": 8.3, "PBEsol": 6.1, "LDA": 4.9, "HSE06": 9.8, "methods_agree_on_the_sign": "yes"}, "the antipolar orthorhombic (Pbca) phase's energy over that of the polar phase in the film's named orientation, in meV per formula unit": {"r²SCAN+rVV10": 2.0, "r²SCAN": 2.7, "PBEsol": 1.9, "LDA": 1.6, "HSE06": 2.6, "methods_agree_on_the_sign": "too close to tell"}, "the tetragonal (P4₂/nmc) phase's energy over that of the polar phase in the film's named orientation, in meV per formula unit": {"r²SCAN+rVV10": 3.8, "PBEsol": 4.8, "LDA": 11.2, "HSE06": -1.0, "methods_agree_on_the_sign": "too close to tell among these, but there is no value in r²SCAN"}, "the polar phase's gap, in eV": {"r²SCAN+rVV10": 0.0, "r²SCAN": 0.0, "PBEsol": -0.01, "LDA": -0.01, "HSE06": 0.0, "methods_agree_on_the_sign": "too close to tell"}, "the polar phase's last filled and first empty levels, in eV": {"HSE06": [0.0, 0.0]}}, "phases": {"polar orthorhombic (Pca2₁)": {"search": "PET-MAD relaxed 17 starts, of which 17 kept this phase, and r²SCAN+rVV10 refined 1.", "r²SCAN+rVV10": {"a_b_c_A": [5.272, 5.079, 5.099], "angles_deg": [89.4, 89.7, 90.0], "volume_per_cation_site_A3": 34.13, "by_element": {"La": {"coordination": 6.8, "bond_A": 2.372, "bader_charge_e": 2.15}, "Hf": {"coordination": 6.7, "bond_A": 2.134, "bader_charge_e": 2.73}, "Zr": {"coordination": 6.7, "bond_A": 2.148, "bader_charge_e": 2.69}, "Ta": {"coordination": 6.5, "bond_A": 2.045, "bader_charge_e": 3.03}, "O": {"coordination": 3.3, "bond_A": 2.137, "bader_charge_e": -1.35}}, "mean_anion_shifts_from_fluorite_A": {"tetragonal_along_a": 0.351, "polar_along_c": 0.278, "antipolar_along_c": 0.272}, "mean_stress_in_the_plane_GPa": 0.1, "rms_shift_from_the_pure_phase_A": 0.11}, "r²SCAN": {"a_b_c_A": [5.291, 5.089, 5.114], "angles_deg": [89.4, 89.7, 90.0]}, "PBEsol": {"a_b_c_A": [5.263, 5.072, 5.092], "angles_deg": [89.4, 89.7, 90.0]}, "LDA": {"a_b_c_A": [5.216, 5.035, 5.05], "angles_deg": [89.4, 89.7, 90.0]}, "gap_eV": {"r²SCAN+rVV10": 4.12, "r²SCAN": 4.14, "PBEsol": 3.62, "LDA": 3.61, "HSE06": 5.26}}, "monoclinic (P2₁/c)": {"search": "PET-MAD relaxed 20 starts, of which 20 kept this phase, and r²SCAN+rVV10 refined 4.", "r²SCAN+rVV10": {"a_b_c_A": [5.272, 5.079, 5.28], "angles_deg": [98.3, 89.9, 90.0], "volume_per_cation_site_A3": 34.97, "by_element": {"La": {"coordination": 6.6, "bond_A": 2.35, "bader_charge_e": 2.14}, "Hf": {"coordination": 6.6, "bond_A": 2.128, "bader_charge_e": 2.72}, "Zr": {"coordination": 6.7, "bond_A": 2.142, "bader_charge_e": 2.68}, "Ta": {"coordination": 6.5, "bond_A": 2.044, "bader_charge_e": 3.03}, "O": {"coordination": 3.3, "bond_A": 2.134, "bader_charge_e": -1.34}}, "mean_stress_in_the_plane_GPa": -0.9}, "r²SCAN": {"a_b_c_A": [5.291, 5.089, 5.321], "angles_deg": [98.5, 89.9, 90.0]}, "PBEsol": {"a_b_c_A": [5.263, 5.072, 5.297], "angles_deg": [98.7, 89.9, 90.0]}, "LDA": {"a_b_c_A": [5.216, 5.035, 5.239], "angles_deg": [98.6, 89.9, 90.0]}, "gap_eV": {"r²SCAN+rVV10": 4.04, "r²SCAN": 4.03, "PBEsol": 3.51, "LDA": 3.5, "HSE06": 5.15}, "last_filled_and_first_empty_levels'_shifts_from_the_polar_phase_eV": {"HSE06": [-0.02, -0.13]}}, "antipolar orthorhombic (Pbca)": {"search": "PET-MAD relaxed 18 starts, of which 18 kept this phase, and r²SCAN+rVV10 refined 2.", "r²SCAN+rVV10": {"a_b_c_A": [5.272, 5.079, 5.05], "volume_per_cation_site_A3": 33.81, "by_element": {"La": {"coordination": 6.9, "bond_A": 2.373, "bader_charge_e": 2.15}, "Hf": {"coordination": 6.8, "bond_A": 2.137, "bader_charge_e": 2.73}, "Zr": {"coordination": 6.8, "bond_A": 2.15, "bader_charge_e": 2.69}, "Ta": {"coordination": 6.8, "bond_A": 2.053, "bader_charge_e": 3.04}, "O": {"coordination": 3.3, "bond_A": 2.14, "bader_charge_e": -1.35}}, "mean_stress_in_the_plane_GPa": -0.2}, "r²SCAN": {"a_b_c_A": [5.291, 5.089, 5.063]}, "PBEsol": {"a_b_c_A": [5.263, 5.072, 5.045]}, "LDA": {"a_b_c_A": [5.216, 5.035, 5.007]}, "gap_eV": {"r²SCAN+rVV10": 4.06, "r²SCAN": 4.06, "PBEsol": 3.56, "LDA": 3.54, "HSE06": 5.19}, "last_filled_and_first_empty_levels'_shifts_from_the_polar_phase_eV": {"HSE06": [-0.04, -0.11]}}, "tetragonal (P4₂/nmc)": {"search": "PET-MAD relaxed 18 starts, of which 18 kept this phase, and r²SCAN+rVV10 refined 2.", "r²SCAN+rVV10": {"a_b_c_A": [5.272, 5.079, 5.107], "angles_deg": [90.4, 88.9, 90.0], "volume_per_cation_site_A3": 34.17, "by_element": {"La": {"coordination": 7.8, "bond_A": 2.413, "bader_charge_e": 2.16}, "Hf": {"coordination": 6.5, "bond_A": 2.131, "bader_charge_e": 2.73}, "Zr": {"coordination": 6.4, "bond_A": 2.142, "bader_charge_e": 2.69}, "Ta": {"coordination": 5.2, "bond_A": 1.966, "bader_charge_e": 3.01}, "O": {"coordination": 3.1, "bond_A": 2.131, "bader_charge_e": -1.35}}, "mean_stress_in_the_plane_GPa": -0.3, "rms_shift_from_the_pure_phase_A": 0.21, "share_of_Hf_and_Zr_with_eight_bonds_of_those_that_vacancies_allow": 0.68}, "PBEsol": {"a_b_c_A": [5.263, 5.072, 5.098], "angles_deg": [90.4, 88.7, 90.0]}, "LDA": {"a_b_c_A": [5.216, 5.035, 5.052], "angles_deg": [90.4, 89.4, 90.0]}, "gap_eV": {"r²SCAN+rVV10": 4.28, "PBEsol": 3.79, "LDA": 3.76, "HSE06": 5.42}, "last_filled_and_first_empty_levels'_shifts_from_the_polar_phase_eV": {"HSE06": [-0.05, 0.12]}}, "best-oriented polar": {"search": "PET-MAD relaxed 18 starts, of which 18 kept this phase, and r²SCAN+rVV10 refined 2.", "r²SCAN+rVV10": {"a_b_c_A": [5.272, 5.079, 5.099], "angles_deg": [89.4, 89.7, 90.0], "volume_per_cation_site_A3": 34.13, "by_element": {"La": {"coordination": 6.8, "bond_A": 2.372, "bader_charge_e": 2.15}, "Hf": {"coordination": 6.7, "bond_A": 2.134, "bader_charge_e": 2.73}, "Zr": {"coordination": 6.7, "bond_A": 2.148, "bader_charge_e": 2.69}, "Ta": {"coordination": 6.5, "bond_A": 2.045, "bader_charge_e": 3.03}, "O": {"coordination": 3.3, "bond_A": 2.137, "bader_charge_e": -1.35}}, "mean_stress_in_the_plane_GPa": 0.1}, "r²SCAN": {"a_b_c_A": [5.291, 5.089, 5.114], "angles_deg": [89.4, 89.7, 90.0]}, "PBEsol": {"a_b_c_A": [5.263, 5.072, 5.092], "angles_deg": [89.4, 89.7, 90.0]}, "LDA": {"a_b_c_A": [5.216, 5.035, 5.05], "angles_deg": [89.4, 89.7, 90.0]}, "gap_eV": {"r²SCAN+rVV10": 4.12, "r²SCAN": 4.14, "PBEsol": 3.62, "LDA": 3.61, "HSE06": 5.26}, "last_filled_and_first_empty_levels'_shifts_from_the_polar_phase_eV": {"HSE06": [0.0, 0.0]}}, "non-polar orthorhombic (Pbcn)": {"not_found": "It wasn't found without stress, so it wasn't tried as a film."}}, "r²SCAN+rVV10_structure_of_the_polar_phase": {"cell_A": [[10.544, 0.0, 0.0], [0.0, 10.157, 0.0], [0.052, 0.106, 10.197]], "fractional_positions": {"La": "0.0060 0.0014 0.0034; 0.5071 0.4989 0.5013", "Hf": "0.0167 0.0087 0.5011; 0.9854 0.2426 0.7484; 0.0170 0.5086 0.5002; 0.9830 0.7403 0.2554; 0.2659 0.2369 0.4960; 0.2651 0.7470 0.5029; 0.4863 0.2394 0.2467; 0.4835 0.2384 0.7533; 0.5159 0.5075 0.0008; 0.4860 0.7426 0.2488; 0.7357 0.0105 0.7508; 0.7657 0.2476 0.0027; 0.7702 0.2394 0.5019; 0.7654 0.7399 0.9977", "Zr": "0.9864 0.2460 0.2538; 0.0130 0.5088 0.9997; 0.9819 0.7395 0.7448; 0.2372 0.0085 0.2500; 0.2353 0.0114 0.7480; 0.2636 0.2418 0.9968; 0.2345 0.5087 0.7519; 0.2698 0.7413 0.9979; 0.5172 0.0084 0.0007; 0.5147 0.0082 0.4973; 0.7359 0.0117 0.2505; 0.7359 0.5114 0.2488; 0.7355 0.5068 0.7512; 0.7644 0.7432 0.4991", "Ta": "0.2334 0.5107 0.2479; 0.4864 0.7440 0.7502", "O": "0.1390 0.1541 0.1340; 0.1189 0.1439 0.3779; 0.1324 0.1448 0.6232; 0.1270 0.1571 0.8678; 0.0712 0.4197 0.1879; 0.1901 0.4135 0.4205; 0.0708 0.4096 0.6772; 0.1849 0.4146 0.9323; 0.1420 0.6418 0.1292; 0.1141 0.6424 0.3748; 0.1358 0.6425 0.6226; 0.1150 0.6428 0.8749; 0.0793 0.9013 0.2020; 0.1864 0.9126 0.4394; 0.0687 0.9088 0.6795; 0.1967 0.9033 0.9204; 0.3849 0.1143 0.1236; 0.3677 0.0933 0.3748; 0.3837 0.1100 0.6239; 0.3685 0.1050 0.8751; 0.3145 0.3559 0.1821; 0.4272 0.3163 0.4178; 0.3244 0.3500 0.6668; 0.4311 0.3420 0.9291; 0.3840 0.6025 0.1283; 0.3491 0.6170 0.3647; 0.3812 0.6247 0.6391; 0.3711 0.6085 0.8763; 0.3280 0.8471 0.1683; 0.4367 0.8357 0.4296; 0.3265 0.8462 0.6798; 0.4437 0.8370 0.9196; 0.6335 0.1460 0.1235; 0.6165 0.1436 0.3726; 0.6347 0.1409 0.6250; 0.6128 0.1447 0.8762; 0.5661 0.4093 0.1805; 0.6962 0.4003 0.4194; 0.5756 0.4026 0.7025; 0.6843 0.4157 0.9388; 0.6313 0.6447 0.1218; 0.6258 0.6563 0.3682; 0.6324 0.6558 0.6364; 0.6117 0.6490 0.8741; 0.5711 0.9100 0.1805; 0.6843 0.9143 0.4335; 0.5647 0.9042 0.6864; 0.6882 0.9135 0.9312; 0.8738 0.1229 0.1368; 0.8693 0.1069 0.3798; 0.8873 0.1050 0.6270; 0.8542 0.1220 0.8679; 0.8264 0.3547 0.1719; 0.9412 0.3388 0.4336; 0.8213 0.3423 0.6753; 0.9381 0.3403 0.9289; 0.8862 0.6149 0.1242; 0.8691 0.6048 0.3757; 0.8832 0.6053 0.6222; 0.8631 0.5963 0.8760; 0.8256 0.8502 0.1692; 0.9328 0.8410 0.4292; 0.8167 0.8452 0.6760; 0.9254 0.8207 0.9153"}}, "notes_on_the_results": {"doubts": ["The cell that is listed as tetragonal is so only on average. It has distorted with the cell's own period, and only 68% of the Hf and Zr that could have eight bonds keep them. An undistorted tetragonal phase would lie higher.", "In r²SCAN, the tetragonal phase relaxed to a structure nearer to the polar phase. It ended 0.39 Å rms from the pure polar phase, with 8 atoms over 0.7 Å from its sites, and 49% of the way to the monoclinic phase."]}, "run_times": ["one phase's search with PET-MAD, and its r²SCAN+rVV10 relaxations in our DFT code, 10 runs (96 atoms): 121 to 1,197 s each on 8 vCPUs (AMD EPYC).", "tighter r²SCAN+rVV10 relaxations of the phases in our DFT code, 6 runs (96 atoms): 67 to 160 s each on 8 vCPUs (AMD EPYC 9755, Intel Xeon).", "one phase's r²SCAN+rVV10 relaxations in our DFT code as a clamped film, with starts and steps from PET-MAD, 5 runs (96 atoms): 149 to 342 s each on 8 vCPUs (AMD EPYC, AMD EPYC 9755, Intel Xeon).", "r²SCAN+rVV10 single points in our DFT code, with a search for lower electronic states and Bader charges (96 atoms): 2,058 s on 8 vCPUs (AMD EPYC 9755).", "the phases, bands and saddle relaxed again in r²SCAN, in our DFT code, with steps from PET-MAD (96 atoms): 3,475 s on 8 vCPUs (AMD EPYC 9755).", "tighter r²SCAN relaxations of the phases in our DFT code (96 atoms): 1,016 s on 8 vCPUs (AMD EPYC 9755).", "r²SCAN single points in our DFT code, with a search for lower electronic states (96 atoms): 1,053 s on 8 vCPUs (AMD EPYC 9755).", "the phases, bands and saddle relaxed again in PBEsol, in our DFT code, with steps from PET-MAD (96 atoms): 1,460 s on 8 vCPUs (AMD EPYC 9755).", "tighter PBEsol relaxations of the phases in our DFT code (96 atoms): 325 s on 8 vCPUs (AMD EPYC 9755).", "PBEsol single points in our DFT code, with a search for lower electronic states (96 atoms): 209 s on 8 vCPUs (AMD EPYC 9755).", "the phases, bands and saddle relaxed again in LDA, in our DFT code, with steps from PET-MAD (96 atoms): 2,213 s on 8 vCPUs (AMD EPYC 9755).", "tighter LDA relaxations of the phases in our DFT code (96 atoms): 329 s on 8 vCPUs (AMD EPYC 9755).", "LDA single points in our DFT code, with a search for lower electronic states (96 atoms): 282 s on 8 vCPUs (AMD EPYC 9755).", "HSE06 single points in our DFT code, with a search for lower electronic states (96 atoms): 80 s on one H100."]}